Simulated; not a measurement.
{"fragment": "AlCl2F", "formula": "AlCl2F", "face": "RhAl(110)", "about": "Part of a network of reactions for the thermal atomic layer deposition of RhAl on itself. The slab was cut from the crystal at rev-vdW-DF2's lattice (a = 2.990 Å), and is 6.4 Å thick, with its lowest 50% of atoms held and Al and Rh outermost. In rev-vdW-DF2 it had the lowest surface energy of 8 endings of 5 low-index faces that aren't polar, each in its smallest cell, at chemical potentials midway between those of the film's equilibria with its two neighbouring solids. In rev-vdW-DF2's tests of this slab with Cl, CO and an adatom, a finer k-mesh than the energies' moved an energy of adsorption by up to 0.04 eV (2.3%), a wider cell (where the site was the same) by 0.009 eV (0.5%), and more held layers by 0.06 eV (3.7%), where the percentages are of those energies' mean size.", "method": "Plane-wave PAW DFT. rev-vdW-DF2 made the structures and vibrations, from starts that learned potentials proposed, and r²SCAN+rVV10, optB88-vdW and RPBE are single points on those structures. optB88-vdW is close kin to rev-vdW-DF2, so their agreement shows little, and RPBE has no dispersion, so it binds large fragments too weakly. A star marks what is adsorbed. Each fragment is alone in its cell on a clean face, where a film that grows is crowded and rough. Energies are electronic, with no zero-point energy unless they say so. The slab is Al32Rh32, with its lowest 32 atoms held, in a cell of 1.01 nm² by 22.5 Å, with a dipole correction. Its k-mesh is 2×2 shifted for structures and 3×3 for energies, which are extrapolated from a Gaussian smearing of 0.2 eV. Each energy had a search for lower electronic states. rev-vdW-DF2's also tested for a magnet, and the other methods have spin only where it found one. Free molecules and solids were relaxed in rev-vdW-DF2 too, in cells and meshes of their own, and each method has one cutoff for them and the slab. Atoms count as bonded within 1.22 times the sum of their covalent radii plus 0.1 Å, and hollows of different stacking aren't told apart. Wavenumbers are with the slab held still, so by the reduced mass the stretch of a bond to one of its atoms is too low, by up to about half where that atom is much the lighter.", "search": "The learned potential PET-MAD relaxed 112 starts, which were made by docking it at random sites. It then tried 64 changes to the lowest. Another learned potential relaxed 144 more starts. DFT relaxed 5 of the proposed structures.", "known_errors": ["Against 9 binding energies of H, O and small molecules on Ru, Rh and Ir, derived from measurements, the mean absolute error was 0.33 eV (29% of the mean size) in rev-vdW-DF2, 0.49 (43%) in r²SCAN+rVV10, 0.33 (29%) in optB88-vdW and 0.29 (25%) in RPBE. In rev-vdW-DF2, all of them were too strong. RPBE's error is mostly that of NH₃ and two alkanes, which it binds too weakly or not at all. In rev-vdW-DF2, 7 differences between them of over 0.2 eV (0.61 on average) were 25% off, and 100% had the right sign. So rev-vdW-DF2 missed our pass mark (0.2 eV and 25%, with differences under 50% off and 85% right in sign). Trends between faces are barely tested. No measured case had a halogen, a precursor or a large ligand, or was on Mo or a compound.", "In all 26 whole reactions that were checked against tabulated enthalpies (of metal halides, carbonyls and RuO₄), all four methods put the way from the gaseous precursor to the film too far uphill, by a mean 1.6 to 1.9 eV a molecule (47% to 57% of the mean size). Their spread doesn't show this error, and how it's shared among the steps is unknown.", "A random 75 early fragments were searched again, about three times as hard and from another seed. In rev-vdW-DF2 that found a state over 0.1 eV lower (3% of a mean formation energy) in 6 of them, by at most 0.8 eV. The larger ones among them had had about 50 to 65 starts on PET-MAD, where later ones have 112."], "first_starts_that_became_something_else_on_PET-MAD": {"AlClF* + Cl*": 15, "AlF* + 2 Cl*": 1}, "adsorption_energy_eV": {"reaction": "AlCl2F(g) → AlCl2F*", "rev-vdW-DF2": -2.04, "r²SCAN+rVV10": -2.3, "optB88-vdW": -2.07, "RPBE": -1.15, "range": "1.15 eV, 61% of their mean size (0.26 eV without RPBE)", "signs": "agree"}, "formation_energy_eV": {"reaction": "Al(solid) + 2 HCl(g) + HF(g) → AlCl2F* + 1.5 H2(g)", "rev-vdW-DF2": -5.29, "r²SCAN+rVV10": -5.65, "optB88-vdW": -5.62, "RPBE": -4.26, "range": "1.39 eV, 27% of their mean size (0.36 eV without RPBE)", "signs": "agree"}, "desorption": {"about": "Whole, by detailed balance with an ideal gas, assuming that every collision sticks with no barrier, on 15 sites a nm². It may react sooner. The adsorbate's atoms vibrate harmonically on a rigid slab, with imaginary modes and those under 50 cm⁻¹ raised to that, which understates the entropy of what is loosely bound.", "°C": [200, 300, 400], "rev-vdW-DF2_zero_point_change_on_adsorbing_eV": 0.02, "free_energy_of_adsorption_at_10_Pa_eV": {"rev-vdW-DF2": [-0.73, -0.46, -0.21], "r²SCAN+rVV10": [-0.98, -0.72, -0.46], "optB88-vdW": [-0.76, -0.49, -0.24], "RPBE": [0.17, 0.43, 0.69]}, "log10_rate_constant_per_s": {"rev-vdW-DF2": [-3.9, -0.3, 2.3], "r²SCAN+rVV10": [-6.6, -2.5, 0.3], "optB88-vdW": [-4.2, -0.5, 2.0], "RPBE": [5.6, 7.6, 8.9], "range": [12.2, 10.1, 8.6], "range_without_RPBE": [2.7, 2.2, 2.0]}}, "in_rev-vdW-DF2": {"bonded": "Al to 1 Al and 2 Rh; Cl to 1 Rh; F to 1 Al", "bonds_to_the_slab_Å": {"Al1–Rh(s)": [2.45, 3.16], "Al1–Al(s)": [2.83], "Cl2–Rh(s)": [2.58], "F4–Al(s)": [1.9]}, "own_bonds_Å": {"Al1–Cl2": 2.27, "Al1–Cl3": 2.11, "Al1–F4": 1.82}, "bader_charge_e": -0.2, "bader_charges_e": {"Al1": 2.25, "Cl2": -0.7, "Cl3": -0.8, "F4": -0.95}, "work_function_eV": {"clean": 5.05, "with_it": 5.76}, "d_band_centre_of_the_bonded_atoms_when_clean_eV": -1.61, "largest_move_of_a_slab_atom_Å": 0.21, "wavenumbers_cm-1": "39 58 68 89 158 170 194 221 334 344 472 544", "poses_and_their_eV_above_it_on_the_structures_mesh": [["Al to 1 Al and 2 Rh; Cl to 1 Rh; F to 1 Al", 0.0], ["Al to 2 Al and 1 Rh; Cl to 1 Al; F to 1 Al", 0.09], ["Al to 1 Al and 1 Rh; Cl to 1 Al and 1 Rh; Cl to 1 Rh", 0.16]], "structure_Å": "Al1 0.00 0.00 2.15; Cl2 0.60 2.17 2.43; Cl3 -0.92 -0.68 3.93; F4 1.73 -0.58 2.07; Al(s) 1.96 -0.56 0.19; Rh(s) 1.05 1.95 -0.10; Rh(s) -0.69 -0.47 -0.15"}, "doubts": ["Some of these results are doubtful; see the notes after them."], "notes_on_the_results": {"doubts": ["In DFT 1 of its 5 starts didn't stay whole, and the lowest of those became AlClF* + Cl*, so this minimum may be a high and short-lived one, whose energy is no guide to how strongly the face binds it."]}, "run_times": ["a search for a fragment's poses with the learned potential PET-MAD (68 atoms): 252 s on 16 vCPUs (AMD EPYC).", "relaxations with a learned potential, and not DFT (68 atoms): 14 s on one shared H100.", "rev-vdW-DF2 relaxation of a slab, 6 runs (64 to 68 atoms): 21 to 234 s each on 16 vCPUs (AMD EPYC, Intel Xeon).", "rev-vdW-DF2 single point on a slab, with a search for lower electronic states, 4 runs (64 to 68 atoms): 12 to 497 s each on 16 vCPUs (AMD EPYC, Intel Xeon).", "r²SCAN+rVV10 single point on a slab, with a search for lower electronic states, 2 runs (64 to 68 atoms): 55 to 89 s each on 16 vCPUs (AMD EPYC).", "optB88-vdW single point on a slab, with a search for lower electronic states, 2 runs (64 to 68 atoms): 19 to 36 s each on 16 vCPUs (AMD EPYC).", "RPBE single point on a slab, with a search for lower electronic states, 2 runs (64 to 68 atoms): 16 to 19 s each on 16 vCPUs (AMD EPYC).", "rev-vdW-DF2 force constants of an adsorbate by finite differences in the DFT code (68 atoms): 201 s on 16 vCPUs (AMD EPYC)."]}